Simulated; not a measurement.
{"formula": "CsBiF6", "space_group": "R-3", "property": "dielectric response", "method": {"name": "r²SCAN perturbation theory, at 0 K", "program": "dft", "known_error": "In our tests of r²SCAN on salts of Pb or Bi, without spin–orbit coupling, the static permittivity was typically 17% from the measured one and up to 68% (12 crystals), and no electronic permittivity under 10 was compared with a measurement."}, "notes": ["The indices and the reflectance, at normal incidence, hold well below the gap and above the vibrations, and the polarisability is by Clausius and Mossotti's relation. A single permittivity is a mean over directions, and the single index and the reflectance follow from the mean electronic permittivity. The principal indices are listed lowest first, and the birefringence is their spread.", "Tensors have x along a and y in the plane of a and b, and a Born tensor is that of the atom at its site's listed position, with a row for each direction of the field.", "The listed frequencies are harmonic, at Γ and transverse, with each degenerate set given once. Stability away from Γ wasn't calculated.", "The remaining notes are on the crystal's structure and ground state.", "The gap of a halide in r²SCAN is typically 25 to 35% too narrow, by our tests."], "values": {"static_permittivity": 5.1, "electronic_permittivity": 2.22, "ionic_permittivity": 2.89, "refractive_index": 1.49, "principal_refractive_indices": [1.485, 1.485, 1.499], "birefringence": 0.013, "reflectance_below_the_gap": 0.039, "electronic_polarisability_Å3_per_formula_unit": 10.4, "static_permittivity_tensor": [[5.0, 0, 0], [0, 5.0, 0], [0, 0, 5.31]], "electronic_permittivity_tensor": [[2.21, 0, 0], [0, 2.21, 0], [0, 0, 2.25]], "born_charges_e": [{"site": "Cs", "mean": 1.36, "tensor": [[1.39, -0.05, 0], [0.05, 1.39, 0], [0, 0, 1.31]]}, {"site": "Bi", "mean": 3.87, "tensor": [[3.78, 0.12, 0], [-0.12, 3.78, 0], [0, 0, 4.07]]}, {"site": "F", "mean": -0.87, "tensor": [[-0.64, 0.1, 0.09], [0.12, -1.08, -0.27], [0.07, -0.26, -0.9]]}], "infrared_active_frequencies_cm-1": [65, 66, 136, 149, 192, 210, 543, 546], "permittivity_that_each_adds": [1.1, 0.65, 0.0, 0.01, 0.58, 0.29, 0.17, 0.08], "other_optical_frequencies_cm-1": [78, 81, 215, 228, 510, 551], "highest_polar_longitudinal_frequency_cm-1": 578}, "structure": {"cell": {"a": 7.975, "c": 8.173}, "sites": [["Cs", "3a", 0, 0, 0], ["Bi", "3b", 0, 0, 0.5], ["F", "18f", 0.0503, 0.2229, 0.6456]], "relaxed_in": "r²SCAN", "starting_structure": "a measured one from the Crystallography Open Database"}, "ground_state": {"method": "r²SCAN", "program": "dft", "energy_above_hull_meV_per_atom": 0, "magnetic_order": "none"}, "notes_on_the_results": {"notes": ["Of the 2.89 that the ions add to the mean permittivity, 1.10 comes from the vibration at 65 cm⁻¹ (kinetic energy 70% Cs, 18% Bi and 12% F), 0.65 from that at 66 cm⁻¹ (71% Cs, 16% Bi and 13% F) and 0.58 from that at 192 cm⁻¹ (78% F and 21% Bi). The polar vibrations' mean frequency, weighted by what each adds and taken over inverse squares, is 81 cm⁻¹.", "The lowest optical vibration's kinetic energy is 70% Cs, 18% Bi and 12% F, and the highest one's 100% F.", "The structure's symmetry forbids piezoelectricity."]}, "run_times": {"this_property": ["r²SCAN DFPT Γ-point phonons, permittivity and Born charges with their ground state (8 atoms, 81 k-points, further k-points of its own for the field's response): 14 s on 16 vCPUs (AMD EPYC)."]}}